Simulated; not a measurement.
{"formula": "Rb2PuBr2Cl4", "space_group": "C2/m", "property": "effective masses", "method": {"name": "r²SCAN+rVV10 without spin–orbit coupling or phonons, as the bare bands' conductivity masses, averaged over each edge's carriers at 300 K", "program": "The DFT code and BoltzTraP2 26.3.1"}, "notes": ["A carrier's mass is the harmonic mean over directions.", "The distance to the next band is the least at one k-point, among the states within 0.1 eV of the edge.", "The moments are held in their order, which a real crystal may have lost at 300 K. Another order, even of nearly the same energy, can halve or double a heavy mass.", "Values are capped at 50 mₑ. A heavier mass is only rough, and the interpolation's noise can make it far too light.", "In reality an actinide's 5f bands are much changed by spin–orbit coupling and by correlation, which are left out, so the figures for any edge that is made of them are only a rough guide.", "The remaining notes are on the crystal's structure and ground state.", "A partly filled 5f shell has several states in r²SCAN, and a calculation can end in one that is up to 0.1 eV per atom above the lowest, with another gap and another ranking of the magnetic orders. An order of the 5f electrons can distort a crystal far more here than it really does: in our tests it strained a cubic one by 3.5%.", "r²SCAN puts the filled 5f levels of plutonium too high and the empty ones too low, so the real gap may be much wider than r²SCAN's, as it was by 1.5 to 2 eV in our tests of three dioxides.", "r²SCAN+rVV10 can choose the wrong magnetic order, or give one to a crystal that really has none."], "caution": "Some of these results are doubtful; see the notes after them.", "structure": {"cell": {"a": 12.752, "b": 7.245, "c": 7.432, "beta": 123.27}, "sites": [["Rb", "4i", 0.2405, 0, 0.7173], ["Pu", "2a", 0, 0, 0], ["Br", "4i", 0.2571, 0, 0.2045], ["Cl", "8j", 0.0278, 0.2471, 0.2745]], "relaxed_in": "r²SCAN+rVV10", "starting_structure": "a calculated one from the Alexandria database"}, "values": {"electron_mass_mₑ": 21, "electron_masses_by_direction_mₑ": {"at 20° from the normal to the ab plane": 9.3, "along b": 27, "along [10−1]": "over 50"}, "electron_density_of_states_mass_mₑ": 10, "effective_density_of_conduction_states_at_300_K_per_cm3": 8.5e+20, "distance_to_the_next_conduction_band_of_its_spin_eV": 0.26, "hole_mass_mₑ": 4.0, "hole_masses_by_direction_mₑ": {"at 20° from the normal to the ab plane": 1.7, "along b": 6.8, "along [10−1]": "over 50"}, "hole_density_of_states_mass_mₑ": 5.0, "effective_density_of_valence_states_at_300_K_per_cm3": 2.8e+20, "distance_to_the_next_valence_band_of_its_spin_eV": 0.24}, "ground_state": {"method": "r²SCAN+rVV10", "program": "dft", "energy_above_hull_meV_per_atom": 1, "magnetic_order": "antiferromagnetic", "kind_of_order_is_decided_in_this_method": false}, "notes_on_the_results": {"notes": ["Electrons: 9.35 mₑ at 20° from the normal to the ab plane, 26.6 along b and 17000 along [10−1], with a harmonic mean of 20.8. Their density-of-states mass, with all bands and valleys, is 10.4 mₑ. At the edge's own wavevector, the next band of its spin lies 0.41 eV higher. Among the states within 0.1 eV of the edge, that vertical distance falls to about 0.26 eV.", "Holes: 1.67 mₑ at 20° from the normal to the ab plane, 6.82 along b and 11000 along [10−1], with a harmonic mean of 4.02. Their density-of-states mass, with all bands and valleys, is 5.01 mₑ. At the edge's own wavevector, the next band of its spin lies 0.30 eV lower. Among the states within 0.1 eV of the edge, that vertical distance falls to about 0.24 eV.", "The gap of these bands, 1.06 eV, is well under HSE06's, 2.65, so their edges may be other states than the real ones, or have other shapes.", "The magnetic cell is twice as large as the crystal's primitive cell. That folds the bands, so the next band can be the same one, brought from another wavevector.", "The remaining notes are on the crystal's structure and ground state.", "The crystal's relaxation began in space group I4/mmm with 9 atoms in the primitive cell, and didn't keep that symmetry.", "The ground state's moments on plutonium are the spins alone, without the orbital moments that spin–orbit coupling brings. The real moments on plutonium, and their order, may be quite different, or they may vanish.", "The magnetic order is undecided, since the lowest states are too close to rank with confidence."], "on_the_method": {"known_error": "We have no test on magnets or on bands as narrow as its electrons' and holes', whose masses depend strongly on the functional, and whose real carriers often hop as small polarons."}}, "run_times": {"this_property": ["r²SCAN+rVV10 single point with band energies, 5 runs (18 atoms, 72 k-points, spin-polarised): from 81 s (bands at 222 k-points) to 3.4 min (bands at 320 k-points) on 16 vCPUs, summing to 11 min.", "BoltzTraP2, band interpolation and Boltzmann transport (18 atoms, 12 bands, 337 irreducible k-points): 4 s on 4 vCPUs (AMD EPYC).", "Together these used 3.0 vCPU-hours."]}}